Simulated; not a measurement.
{"material": "amorphous SiO₂/largely crystalline HfO₂ with an oxide layer of 75% Tl and 25% Lu", "family": "dipole layers between amorphous silica and largely crystalline hafnia", "design": {"dopant": "Tl", "codopant": "Lu", "share": 25}, "added_cations_1e14_per_cm2": {"Lu": 1.81, "Tl": 5.44}, "method": "Learned potentials made this structure. NEP89 quenched the two films, and PET-MAD relaxed them, and then, with every mass set to 25 u, melted the middle of the stack at 5000 K, held it at 3200 K for 4.5 ps, cooled it to 1400 K in 9 ps and then to 100 K, and relaxed it. r²SCAN at 500 eV (PAW, Γ point, dipole correction) then relaxed it for up to 12 steps, towards 0.12 eV/Å. Atoms tagged 0 stayed where the potentials put them, and those tagged 2 moved as one body. The undoped stacks' and crystalline oxides' values were calculated beforehand in the DFT code, with the same PAW files. A threshold shift is the vacuum step of a blank, which is the same stack with a layer of HfO₂, less this stack's.", "check_against_measurements": "This method missed its check: for six elements, differences between mean shifts were 0.32 V off, where 0.25 was allowed and predicting no change gives 0.44. That supports a large change's direction, and not its size. The other quantities are unchecked. No measured shift was compared for Lu. No measured shift was compared for Tl.", "limits": "There is no silicon channel, gate metal or fixed charge, and the layer was put at the interface by hand. The potentials have no explicit long-range electrostatics. PET-MAD's energies favour large dipoles more than r²SCAN's do, so it probably exaggerates differences between layers. The slab's free faces can set its gap. The melt's height is fixed by an assumed volume for each oxide, which the added thickness mostly repeats.", "note": "This is one small glass. Its step scatters from glass to glass by 0.6 to 1.2 V, depending on the layer, so only the mean of many is a prediction. A state's shares are as the DFT code divides it among the atoms, and another division would give other shares.", "zero_of_the_shifts": "The blank only adds HfO₂ to HfO₂, which should shift nothing, yet its vacuum step lies 0.26 ± 0.05 V from that of the stack with no layer, for an unknown cause. So the zero of these shifts is unsure by about that much, and those from the blank were mostly more negative than the measured ones.", "threshold_shift_of_all_cells_V": {"mean": -0.872, "standard_error": 0.071, "cells": 125, "mean_from_the_stack_with_no_layer": -0.607}, "r2SCAN": {"vacuum_step_hafnia_less_silica_eV": -0.791, "slab_gap_eV": 3.557, "highest_filled_state_shares": {"O": 0.64, "Si": 0.01, "Hf": 0.01, "Tl": 0.29, "Lu": 0.06}, "lowest_empty_state_shares": {"O": 0.38, "Si": 0.0, "Hf": 0.59, "Tl": 0.03, "Lu": 0.0}, "threshold_shift_V": 0.243, "largest_force_left_eV_per_angstrom": 0.069, "dopants": {"Lu": {"effective_coordination_number": 5.21, "oxygen_bond_angstrom": 2.215, "share_of_its_oxygens_on_Si": 0.44, "share_of_its_oxygens_on_Hf": 0.56}, "Tl": {"effective_coordination_number": 4.3, "oxygen_bond_angstrom": 2.728, "share_of_its_oxygens_on_Si": 0.52, "share_of_its_oxygens_on_Hf": 0.59}}, "Si_O_Si_bridges": 39, "oxygens_on_one_Si": 18, "O_O_bonds": 0}, "structure_from_the_learned_potentials": {"cell_angstrom": [10.5, 10.5, 29.0], "elements": "O O Si Si O O O O O Si O O O Si Si Si O O Si O Si O O Si O Si O Si O O O O O O O Si Si O Si O Si Si Si O O O Si Si O Si O O O O Si O O Si O O O O O O Si O O O O O Si O Hf O O O O Hf Hf Hf O O O O O Hf O Hf O Hf O O O O Hf Hf O O Hf O O O Hf Hf Hf O O O O Hf O O Hf O O Hf Hf O O O O O O O O Hf O Hf O O O O Hf O O O Hf Hf O Hf O O Hf O Tl Lu O Lu O O Tl Tl O Tl O Tl Tl O", "tags": "01011100010100111110101100111011011000000010000101000001101110110101001122121222111121212111222212121112122211222112112212211112111212212221121211111111111111", "positions_angstrom": [[4.548, 9.423, 6.207], [9.708, 3.222, 9.384], [1.286, 8.733, 8.817], [0.568, 2.391, 9.748], [3.758, 1.63, 10.903], [0.612, 5.654, 17.547], [8.358, 1.677, 8.378], [8.595, 7.397, 7.671], [8.01, 4.345, 7.483], [3.934, 5.538, 9.951], [7.079, 8.586, 5.718], [0.661, 1.358, 10.973], [4.397, 6.359, 8.594], [4.321, 5.8, 7.098], [4.061, 6.392, 12.758], [9.954, 5.259, 16.383], [8.754, 7.955, 10.216], [2.19, 5.419, 15.039], [6.622, 9.552, 13.379], [0.946, 1.65, 8.36], [9.444, 6.993, 9.114], [2.76, 8.645, 8.129], [5.942, 1.539, 9.606], [8.064, 5.467, 18.483], [8.089, 6.135, 5.492], [7.242, 4.876, 6.138], [7.49, 8.848, 12.185], [4.438, 2.354, 9.682], [2.671, 7.256, 12.672], [6.336, 0.711, 5.236], [4.667, 6.262, 11.23], [2.351, 5.872, 10.075], [6.229, 2.314, 7.275], [4.011, 4.871, 13.325], [1.466, 3.656, 10.132], [0.662, 1.818, 6.749], [0.393, 9.435, 6.142], [3.767, 2.085, 8.21], [6.037, 2.273, 5.677], [2.039, 2.406, 6.173], [8.977, 3.139, 7.947], [6.831, 1.205, 8.276], [0.974, 10.341, 11.496], [0.237, 0.528, 5.843], [6.647, 10.227, 7.655], [4.456, 2.57, 5.537], [3.451, 2.866, 6.792], [9.014, 8.507, 11.744], [1.895, 8.942, 5.7], [0.918, 5.152, 10.52], [9.952, 2.892, 6.664], [6.951, 3.549, 5.166], [3.434, 4.455, 7.074], [9.718, 8.455, 5.549], [8.378, 7.651, 6.084], [4.491, 3.998, 9.861], [9.88, 5.57, 9.868], [3.227, 8.516, 6.555], [9.938, 9.85, 11.785], [6.812, 8.7, 14.775], [2.068, 10.207, 12.699], [3.613, 6.975, 6.228], [2.414, 2.854, 13.889], [6.917, 3.304, 16.421], [6.135, 9.835, 6.157], [0.778, 5.268, 12.107], [0.512, 7.299, 8.993], [4.851, 7.35, 13.789], [0.296, 9.447, 7.755], [5.799, 5.492, 6.532], [3.112, 4.15, 14.52], [1.513, 9.47, 10.215], [1.348, 0.174, 22.304], [5.183, 8.928, 21.825], [8.716, 4.009, 18.837], [10.48, 0.178, 23.777], [1.228, 7.135, 20.191], [9.185, 1.924, 23.405], [1.348, 7.174, 22.303], [9.185, 8.922, 23.407], [9.786, 7.516, 12.72], [6.182, 8.441, 17.771], [6.309, 0.249, 20.133], [1.676, 8.024, 14.932], [5.228, 7.177, 23.783], [5.795, 7.555, 16.03], [8.04, 0.174, 23.833], [4.866, 5.826, 19.702], [2.46, 1.924, 22.021], [0.195, 5.562, 19.639], [3.781, 5.744, 17.865], [5.092, 9.772, 12.81], [10.481, 7.177, 23.778], [8.04, 3.675, 23.832], [3.933, 8.923, 23.408], [6.597, 7.174, 22.309], [9.887, 3.653, 16.181], [10.433, 5.43, 21.82], [0.829, 6.613, 13.579], [7.708, 1.924, 22.021], [3.901, 10.126, 19.279], [1.25, 10.473, 20.214], [4.615, 1.648, 19.429], [1.348, 3.674, 22.304], [5.558, 8.955, 19.578], [8.04, 7.173, 23.834], [5.229, 0.176, 23.782], [7.709, 5.425, 22.02], [4.89, 3.738, 19.475], [0.925, 1.88, 19.647], [7.711, 8.924, 22.021], [5.229, 3.676, 23.784], [3.932, 5.424, 23.41], [3.9, 0.186, 14.908], [1.082, 3.835, 20.179], [3.933, 1.923, 23.41], [3.348, 8.901, 14.106], [6.347, 7.175, 20.275], [10.434, 8.929, 21.821], [5.182, 5.429, 21.826], [8.522, 5.844, 16.961], [10.48, 3.676, 23.776], [2.788, 3.675, 23.832], [5.736, 5.622, 15.924], [5.177, 1.872, 17.593], [8.671, 2.527, 17.258], [7.964, 0.884, 16.492], [6.598, 0.173, 22.31], [3.906, 8.093, 16.041], [8.91, 6.455, 19.463], [1.736, 8.323, 17.786], [2.788, 0.174, 23.832], [2.407, 6.843, 16.642], [10.433, 1.929, 21.819], [2.462, 8.925, 22.017], [2.711, 1.974, 18.929], [9.184, 5.424, 23.406], [6.596, 3.675, 22.309], [5.182, 1.93, 21.825], [5.208, 4.063, 17.23], [10.113, 6.027, 15.016], [2.787, 7.174, 23.831], [2.327, 8.847, 19.536], [2.46, 5.425, 22.019], [2.025, 1.416, 16.128], [6.035, 1.337, 15.526], [3.884, 3.587, 15.843], [3.78, 1.458, 13.019], [6.458, 5.433, 18.469], [7.326, 0.433, 13.82], [9.114, 9.171, 19.491], [7.441, 2.157, 12.094], [3.89, 7.6, 19.805], [9.297, 9.768, 15.341], [5.522, 2.382, 13.748], [4.97, 9.126, 10.322], [7.018, 4.675, 14.142], [10.105, 1.565, 18.312]]}, "structure_after_r2SCAN": {"cell_angstrom": [10.5, 10.5, 29.0], "elements": "O O Si Si O O O O O Si O O O Si Si Si O O Si O Si O O Si O Si O Si O O O O O O O Si Si O Si O Si Si Si O O O Si Si O Si O O O O Si O O Si O O O O O O Si O O O O O Si O Hf O O O O Hf Hf Hf O O O O O Hf O Hf O Hf O O O O Hf Hf O O Hf O O O Hf Hf Hf O O O O Hf O O Hf O O Hf Hf O O O O O O O O Hf O Hf O O O O Hf O O O Hf Hf O Hf O O Hf O Tl Lu O Lu O O Tl Tl O Tl O Tl Tl O", "tags": "01011100010100111110101100111011011000000010000101000001101110110101001122121222111121212111222212121112122211222112112212211112111212212221121211111111111111", "positions_angstrom": [[4.548, 9.423, 6.207], [9.682, 3.231, 9.387], [1.286, 8.733, 8.817], [0.536, 2.402, 9.733], [3.689, 1.596, 10.84], [-0.152, 5.784, 17.421], [8.358, 1.677, 8.378], [8.595, 7.397, 7.671], [8.01, 4.345, 7.483], [3.873, 5.543, 9.938], [7.079, 8.586, 5.718], [0.564, 1.38, 10.961], [4.397, 6.359, 8.594], [4.321, 5.8, 7.098], [3.66, 6.436, 12.696], [9.238, 5.467, 16.205], [8.623, 7.982, 10.113], [1.61, 5.434, 14.906], [6.282, 9.481, 13.333], [0.946, 1.65, 8.36], [9.419, 7.02, 9.086], [2.76, 8.645, 8.129], [5.933, 1.564, 9.603], [7.296, 5.67, 18.259], [8.089, 6.135, 5.492], [7.242, 4.876, 6.138], [7.208, 8.983, 12.047], [4.426, 2.363, 9.677], [2.302, 7.33, 12.552], [6.336, 0.711, 5.236], [4.472, 6.299, 11.268], [2.283, 5.853, 10.008], [6.229, 2.314, 7.275], [3.51, 4.915, 13.246], [1.435, 3.659, 10.119], [0.662, 1.818, 6.749], [0.393, 9.435, 6.142], [3.767, 2.085, 8.21], [6.037, 2.273, 5.677], [2.039, 2.406, 6.173], [8.977, 3.139, 7.947], [6.831, 1.205, 8.276], [0.75, 10.343, 11.438], [0.237, 0.528, 5.843], [6.647, 10.227, 7.655], [4.456, 2.57, 5.537], [3.451, 2.866, 6.792], [8.728, 8.588, 11.624], [1.895, 8.942, 5.7], [0.837, 5.156, 10.453], [9.952, 2.892, 6.664], [6.951, 3.549, 5.166], [3.434, 4.455, 7.074], [9.718, 8.455, 5.549], [8.378, 7.651, 6.084], [4.47, 4.007, 9.88], [9.817, 5.568, 9.759], [3.227, 8.516, 6.555], [9.695, 9.904, 11.632], [6.48, 8.502, 14.64], [1.764, 10.227, 12.696], [3.613, 6.975, 6.228], [1.926, 2.876, 13.651], [6.25, 3.357, 16.372], [6.135, 9.835, 6.157], [0.577, 5.285, 12.02], [0.512, 7.299, 8.993], [4.399, 7.343, 13.807], [0.296, 9.447, 7.755], [5.799, 5.492, 6.532], [2.532, 4.173, 14.366], [1.429, 9.491, 10.213], [0.38, 0.282, 22.148], [4.215, 9.037, 21.669], [8.074, 4.261, 18.622], [9.512, 0.286, 23.621], [0.333, 7.26, 20.031], [8.218, 2.032, 23.248], [0.38, 7.283, 22.147], [8.218, 9.031, 23.251], [9.438, 7.567, 12.591], [5.506, 8.511, 17.638], [5.443, 0.319, 19.986], [1.21, 8.085, 14.776], [4.26, 7.286, 23.627], [5.283, 7.493, 15.897], [7.072, 0.282, 23.676], [4.071, 5.89, 19.537], [1.492, 2.033, 21.864], [-0.68, 5.663, 19.469], [3.044, 5.724, 17.724], [4.752, 9.686, 12.766], [9.513, 7.285, 23.621], [7.072, 3.783, 23.675], [2.965, 9.031, 23.252], [5.629, 7.283, 22.153], [9.134, 3.872, 15.918], [9.465, 5.538, 21.664], [0.424, 6.646, 13.474], [6.74, 2.033, 21.864], [3.056, 10.215, 19.081], [0.394, 10.576, 20.045], [3.881, 1.715, 19.312], [0.38, 3.783, 22.147], [4.701, 9.024, 19.372], [7.072, 7.282, 23.678], [4.261, 0.284, 23.625], [6.741, 5.534, 21.864], [4.25, 3.792, 19.395], [0.233, 2.009, 19.491], [6.743, 9.032, 21.865], [4.261, 3.784, 23.627], [2.964, 5.532, 23.253], [3.533, 0.212, 14.832], [0.21, 3.951, 20.045], [2.965, 2.031, 23.254], [2.947, 8.934, 14.045], [5.471, 7.274, 20.118], [9.466, 9.037, 21.664], [4.214, 5.537, 21.67], [7.759, 6.055, 16.728], [9.512, 3.784, 23.619], [1.82, 3.783, 23.675], [5.034, 5.587, 15.79], [4.472, 1.91, 17.483], [8.053, 2.71, 17.091], [7.392, 0.985, 16.478], [5.63, 0.282, 22.153], [3.378, 8.076, 15.983], [8.083, 6.679, 19.252], [1.015, 8.395, 17.604], [1.82, 0.282, 23.676], [1.776, 6.93, 16.507], [9.465, 2.037, 21.662], [1.494, 9.033, 21.861], [2.002, 2.139, 18.79], [8.216, 5.532, 23.249], [5.629, 3.783, 22.153], [4.214, 2.038, 21.669], [4.511, 4.083, 17.114], [9.583, 6.278, 14.902], [1.819, 7.282, 23.674], [1.488, 8.931, 19.384], [1.492, 5.533, 21.862], [1.559, 1.42, 16.054], [5.49, 1.334, 15.493], [3.223, 3.564, 15.709], [3.388, 1.491, 12.937], [5.705, 5.541, 18.306], [6.888, 0.362, 13.891], [8.249, 9.344, 19.316], [7.287, 2.05, 12.211], [3.04, 7.66, 19.589], [8.763, 9.738, 15.498], [5.117, 2.403, 13.693], [4.749, 9.277, 10.296], [6.332, 4.621, 13.956], [9.533, 1.775, 18.057]]}, "run_times": ["melt and quench of 2 cells with the learned potential PET-MAD, 64 runs (158 atoms): 1,978 to 5,809 s each on 4 vCPUs (AMD EPYC, Intel Xeon).", "r²SCAN relaxation, 126 runs (158 atoms): 113 to 1,008 s each on 16 vCPUs (AMD EPYC, Intel Xeon).", "HSE06 single point, 3 runs (158 atoms): 393 to 486 s each on 16 vCPUs (AMD EPYC)."]}